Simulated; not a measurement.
{"formula": "MgCo2Ga", "space_group": "P4/mmm", "property": "magnetocrystalline anisotropy and orbital moments", "method": {"name": "r²SCAN with spin–orbit coupling, in the projected form, by second variation, summed by tetrahedra", "program": "dft", "known_error": "On 20 ferromagnetic metals in our tests, given their measured structures and orders, it had the measured easy direction for 16 and the anisotropy constant within a factor of two for 10, but another order can reverse its sign. r²SCAN has no unique form for spins that can tilt. On 60 random magnets with small cells, in the DFT code but with smearing, older PAW data and coarser k-meshes, the spin–orbit part in its multicollinear form, which we trust less, differed from the projected form's by a median of 21%, and had the other sign for 6. In the projected form, second variation came within 10% of self-consistent runs for 56 of the 58 of those that had both."}, "notes": ["The anisotropy is for 0 K, and includes the dipolar energy. We haven't tested the orbital moments against measurements.", "The remaining notes are on the crystal's structure and ground state.", "r²SCAN puts the magnetic metals Cr, Fe and Co too low in energy beside many of their compounds, so one that has been made can seem unstable, most of all where that element is among its competing phases.", "r²SCAN can give a metal moments that are too large, or that the real one lacks, and can choose the wrong order."], "caution": "The crystal's structure or ground state is in some doubt; see the notes after the results.", "structure": {"cell": {"a": 2.985, "c": 5.874}, "sites": [["Mg", "1a", 0, 0, 0], ["Co", "2h", 0.5, 0.5, 0.2756], ["Ga", "1b", 0, 0, 0.5]], "relaxed_in": "r²SCAN", "starting_structure": "a calculated one from the Alexandria database"}, "values": {"anisotropy_constant_MJ_per_m3": 2.12, "anisotropy_energy_meV_per_magnetic_atom": 0.35, "easy_axis": "a", "direction_is_clear_of_the_k_point_error": true, "orbital_moments_μB": {"spins along a": {"Co": 0.087}, "spins along b": {"Co": 0.059}}}, "ground_state": {"method": "r²SCAN", "program": "dft", "energy_above_hull_meV_per_atom": 161, "magnetic_order": "antiferromagnetic"}, "notes_on_the_results": {"notes": ["In the calculated order, spins are opposed in all of the Co–Co pairs at 2.64 Å and in half at 2.99 Å. The real crystal's pattern can be another.", "Spin–orbit coupling is added to the collinear state by second variation. In r²SCAN the spin moments within atomic spheres are Co ±1.36 μB.", "The easiest direction is a. Spins along b cost 0.347 meV per magnetic atom more, and along c, the hardest, 0.349. The barrier between the first two is K = 2.12 MJ/m³, to within about 0.04 from the k-points and how they are summed. The order has less symmetry than the crystal, and this is for the domain whose spins are reversed by the shortest step along b and kept by that along a.", "In meV per magnetic atom, the energy along b less that along a is made of +0.331 from spin–orbit coupling in second variation with smearing, +0.005 from removing the smearing and +0.011 from the dipolar fields between the atoms (without a sample's shape). Half the change in each element's spin–orbit energy is Mg +0.000, Co +0.314, Ga +0.006. That splits what two elements cause together equally between them, and would add up to the first part if second order were exact.", "Orbital moments are means over a site's atoms, projected on orthogonalised (Löwdin) atomic orbitals, in second variation, and positive where parallel to the atom's spin.", "The dipolar part is summed over the spin density of the run without spin–orbit coupling. It leaves out each atom's field on itself, taking an atom to be all the points that lie nearest to it. With touching spheres as the atoms, it would be +0.009 meV per magnetic atom, in place of +0.011.", "In its projected form, r²SCAN sees the spin density only along the direction that is being tested, so a tilt of the spins away from that direction has no exchange field.", "By the DFT code's own check, the state without spin–orbit coupling may be unstable. No lower one was sought, and it could have another anisotropy.", "The finest k-mesh has 3,456 points. The directions' energies are summed on it by tetrahedra, which have no smearing but converge more slowly with the k-mesh. The density, the spin and orbital moments and the elements' shares have a Gaussian smearing of 0.1 eV. The PAW data and the cutoff, of 561 eV, are the defaults of the DFT code.", "The remaining notes are on the crystal's structure and ground state.", "Another structure of this formula, one built by analogy with a form of MgNi₂Ga, in space group Fm-3m, lies 9 meV per atom below the crystal.", "In its magnetic order, a distortion strains the crystal by up to 2.0%, which is averaged out in the structure that is given."]}, "run_times": {"this_property": ["r²SCAN single point (8 atoms, 432 k-points, spin-polarised): 26 s on 4 vCPUs (Intel Xeon).", "NumPy and SciPy, dipolar sum over the spin density: 3 s on 4 vCPUs (Intel Xeon).", "r²SCAN single point with force-theorem magnetic anisotropy, continued from the converged state (8 atoms, 432 k-points, 3,456-point k-mesh for the non-self-consistent bands, spin-polarised): 4.3 min on 4 vCPUs (Intel Xeon).", "Together these used 19 vCPU-minutes."]}}